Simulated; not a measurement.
{"formula": "EuDyCuS3", "space_group": "Pnma", "property": "surface energy and band edges", "of": {"face": "(0 0 1)", "termination": "half a plane of Eu, with S at 1.37 Å beneath it as cut"}, "method": {"name": "r²SCAN on a slab, with HSE06 for the band edges that are marked so", "program": "our DFT code", "known_error": "Magnets with a gap are untested, and on ten faces of other crystals ionisation energies were on average 0.8 eV too low in r²SCAN and 0.4 eV off in HSE06, and up to 1.7 and 1.1 too low."}, "notes": ["The slab was started in the crystal's magnetic order, and no other was tried at the face.", "The band edges are the crystal's own, and leave out the face's states in the gap.", "The moments are sizes, for each element's outermost atoms, however deep those lie. Each is within a sphere whose radius is about 0.4 of its atom's shortest bond, so a change in that bond at the face changes the value by that alone.", "The cut leaves half of one plane on each side, and a face that ends in a whole plane can have very different values.", "The cut breaks 15.1 Eu–S (2.96 to 3.13 Å) bonds per nm², for the two new faces together.", "The slab's atoms weren't shaken in DFT, so any distortion that orders the orbitals at the face may have been missed. In our tests with a U on six faces whose ions have a choice of orbitals, shaking lowered two surface energies, by 12 and 23%.", "The band edges leave out the 4f levels of Dy, which may really lie in the gap and set the ionisation energy or the affinity.", "The slab is bare and stoichiometric. A learned potential (PET-OMat) chose its cut and starting positions, from which r²SCAN relaxed it, with its middle held. A reconstruction may have been missed.", "The remaining notes are on the crystal's structure and ground state.", "Dy is calculated as trivalent, with its 4f electrons held in the core, so their moment and levels are left out. Its PAW file is pslibrary's, regenerated with an added f projector that was set by agreement with VASP.", "r²SCAN can make the volume of a compound of divalent Eu 5% too small.", "r²SCAN puts europium's filled 4f states too high, so the real gap may be much wider than r²SCAN's.", "r²SCAN can choose the wrong magnetic order, or give one to a crystal that really has none."], "caution": "The crystal's structure or ground state is in some doubt; see the notes after the results.", "structure": {"cell": {"a": 10.229, "b": 3.897, "c": 12.779}, "sites": [["Eu", "4c", 0.2202, 0.25, 0.0005], ["Dy", "4c", 0.4802, 0.25, 0.7596], ["Cu", "4c", 0.2684, 0.25, 0.275], ["S", "4c", 0.0975, 0.25, 0.3933], ["S", "4c", 0.2351, 0.25, 0.6708], ["S", "4c", 0.4511, 0.25, 0.3826]], "relaxed_in": "r²SCAN", "starting_structure": "a calculated one from the Materials Project", "slab": {"atoms": 48, "thickness_A": 25.6, "surface_cell": {"a": 3.9, "b": 10.23, "gamma": 90.0}}}, "values": {"surface_energy_J_per_m2": 0.78, "ionisation_energy_eV": 2.36, "electron_affinity_eV": 2.2, "ionisation_energy_hse06_eV": 3.43, "electron_affinity_hse06_eV": 1.92, "gap_at_face_eV": 0.05, "empty_surface_states_below_conduction_bottom_eV": 0.11, "tensile_surface_stress_averaged_over_directions_N_per_m": -0.7, "outer_atoms_move_out_from_slab_middle_A": {"Eu": -0.51}, "moment_within_spheres_of_topmost_atoms_μB": {"Eu": 6.83}, "their_moment_within_spheres_in_the_crystal_μB": {"Eu": 6.83}}, "ground_state": {"method": "r²SCAN", "program": "our DFT code", "energy_above_hull_meV_per_atom": 0, "magnetic_order_without_the_4f_moments_of_Dy": "antiferromagnetic", "kind_of_order_is_decided_in_this_method": false}, "notes_on_the_results": {"notes": ["The band edges in HSE06 rest on its gap for the crystal, of 1.51 eV. With divalent europium this gap depends on the code: VASP's is usually about 0.3 eV narrower than our DFT code's.", "The remaining notes are on the crystal's structure and ground state.", "The magnetic order is undecided, since the lowest states are too close to rank with confidence."]}, "run_times": {"this_property": ["The learned potential PET-OMat, first guess at the structure, which DFT may not use (24 atoms): 11 s on 4 vCPUs (AMD EPYC).", "The learned potential PET-OMat, screening and relaxations of candidate slabs, 4 runs: from 35 s (at most 96 atoms, 1 face) to 7.2 min (at most 96 atoms, 13 faces) on 16 vCPUs, summing to 11 min.", "Our DFT code, r²SCAN relaxation in a fixed cell, 6 runs (spin-polarised, cell with vacuum): from 97 s (24 atoms, 12 k-points, 4 steps) to 6.6 min (48 atoms, 12 k-points, 9 steps) on 16 vCPUs (Intel Xeon), summing to 22 min.", "Our DFT code, r²SCAN single point, 10 runs (spin-polarised): from 38 s (24 atoms, 12 k-points, cell with vacuum) to 5.5 min (48 atoms, 84 k-points, cell with vacuum) on 16 vCPUs (Intel Xeon), summing to 23 min.", "Our DFT code, r²SCAN single point with band energies, 3 runs (spin-polarised): from 35 s (24 atoms, 48 k-points, bands at 1 k-point) to 8.7 min (48 atoms, 84 k-points, bands at 21 k-points, cell with vacuum) on 16 vCPUs (Intel Xeon), summing to 14 min.", "Our DFT code, r²SCAN single point with band energies (24 atoms, 12 k-points, bands at 1 k-point, spin-polarised): 41 s on 4 vCPUs (Intel Xeon).", "Our DFT code, HSE06 single point with band energies (24 atoms, 12 k-points, bands at 2 k-points, spin-polarised): 8.3 min on 16 vCPUs (Intel Xeon).", "Our DFT code, HSE06 single point, 2 runs (24 atoms, spin-polarised, cell with vacuum): 52 min (10 k-points) and 75 min (12 k-points) on 16 vCPUs (Intel Xeon).", "Together these used 55 vCPU-hours.", "These runs were for 3 cuts of its faces together."]}}